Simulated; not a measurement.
{"formula": "CaSc2O4", "space_group": "Cmcm", "property": "point defect", "of": {"defect": "Ca vacancy"}, "method": {"name": "r²SCAN supercell at one k-point, searched from several starting structures in PBEsol, corrected for its size, and set against HSE06's band edges", "program": "VASP 6.6.1, with our DFT code for the band edges and the permittivity, and pydefect 0.10.1 for the correction", "known_error": "This sort of defect wasn't checked systematically, but donors' levels deeper than 0.1 eV were 0.4 eV from measured ones on average, and anion vacancies' 0.6 eV, and localised holes were up to 0.8 eV too deep; formation energies were 0.5 eV off for Schottky and Frenkel pairs, nearly all in halides, and a like calculation of neutral oxygen vacancies was 0.8 eV off."}, "notes": ["Charges from +4 to −2 were calculated, in a supercell of 98 atoms whose images lie 10.3 Å apart. There, at one mean-value k-point, away from Γ, VASP relaxed 39 defect structures with PBEsol, and then, with r²SCAN, the best at each charge that the defect held. A relaxation stops, often at its first step in the second functional, once it is predicted to gain under 4 meV more in the first or 8 meV in the second, and that gain is counted. One that runs out of steps may have up to 50 meV left. The size correction (after Kumagai and Oba) uses a static permittivity of 18 to 23 by axis.", "At a charge of 0 or above, the vacancy's holes can bond the anions around it in many ways. So further starting structures brought those anions together, or moved one towards the empty site. The most promising new structures, if any, were also relaxed in r²SCAN, and count where it finds them clearly lower. A still lower one isn't ruled out.", "The remaining notes are on the crystal's structure and ground state.", "The gap in r²SCAN is typically 20 to 30% too narrow, by our tests."], "values": {"host_band_gap_eV": 4.49, "stable_charges": null, "transition_levels": [{"charges": "+4/+3", "above_valence_band_eV": null, "below_conduction_band_eV": null}, {"charges": "+3/+2", "above_valence_band_eV": null, "below_conduction_band_eV": null}, {"charges": "+2/+1", "above_valence_band_eV": null, "below_conduction_band_eV": null}, {"charges": "+1/0", "above_valence_band_eV": 0.87, "below_conduction_band_eV": 3.62}, {"charges": "0/-1", "above_valence_band_eV": null, "below_conduction_band_eV": null}, {"charges": "-1/-2", "above_valence_band_eV": 1.38, "below_conduction_band_eV": 3.11, "kind": "hole localised at the defect"}], "formation_energy_with_fermi_level_at_valence_band_top_eV": {"+4": 2.56, "+3": null, "+2": null, "+1": 2.79, "0": 3.65, "-1": 4.54, "-2": 5.92}, "formation_energy_with_fermi_level_in_mid_gap_eV": 1.43, "growth_for_these_energies": {"favours_the_defect": "most", "chemical_potentials_from_elements_at_0_K_eV": {"Ca": -5.34}, "in_equilibrium_with": ["O₂ gas at 1000 K and 1 bar", "solid Sc₂O₃ from the Materials Project"]}, "opposite_growth": {"chemical_potentials_from_elements_at_0_K_eV": {"Ca": -0.01}, "in_equilibrium_with": ["elemental Sc", "solid CaO from the Materials Project"], "adds_to_formation_energy_eV": 5.34}, "unpaired_electrons": {"+4": 0, "+2": 0, "+1": 1, "0": 0, "-1": 1, "-2": 0}, "capture_of_a_carrier": {"charge_before": -1, "captures": "electron", "zero_phonon_line_eV": 3.11, "relaxation_energy_eV": 1.18, "mean_phonon_energy_meV": 56, "huang_rhys_factor": 21.0, "classical_barrier_to_nonradiative_capture_eV": 0.79, "emission_peak_if_radiative_eV": 1.93, "emission_width_at_300_K_eV": 0.68}}, "structure": {"cell": {"a": 3.111, "b": 10.277, "c": 10.363}, "sites": [["Ca", "4c", 0, 0.1121, 0.25], ["Sc", "8f", 0, 0.3663, 0.0724], ["O", "4a", 0, 0, 0], ["O", "4c", 0, 0.4505, 0.25], ["O", "8f", 0, 0.2657, 0.61]], "relaxed_in": "r²SCAN", "starting_structure": "a calculated one from the Alexandria database"}, "ground_state": {"method": "r²SCAN", "program": "our DFT code", "energy_above_hull_meV_per_atom": 16, "magnetic_order": "none"}, "notes_on_the_results": {"notes": ["Aligned by the mean electrostatic potential, HSE06's valence-band top lies 0.70 eV below r²SCAN's, and its conduction-band bottom 0.46 eV above r²SCAN's, whose gap is 3.32 eV with the supercell's settings. Unless it is said below, a deep level stays put while those edges move, so its depth changes by that edge's shift.", "The level (+3/+2) isn't settled: at a charge of +3, its electron might trap itself in so polar a crystal, and no distortion that would trap it was calculated. The charge of +1 may not be stable at all, since the state at a charge of +3 may lie lower. The level (0/−1) isn't settled, since if the localised hole comes out too deep, it comes out too near the valence band. The crossing (0/−2) doesn't depend on that, and lies 1.13 eV above the valence-band top. At the level (−1/−2) the hole is localised on a single O (one with 1 Ca and 2 Sc neighbours). Its energy is taken from the orbital that it empties, in the distorted cell with that orbital filled, since r²SCAN would spread it out, and moves with the valence-band top from r²SCAN to HSE06.", "At a charge of −2, its 6 nearest O (at first 2.28 to 2.47 Å away) move about 0.1 Å outwards. At a charge of 0, its 6 nearest O (at first 2.28 to 2.47 Å away) move by up to 0.1 Å outwards and 0.4 Å inwards, and two O have formed a bond of 1.51 Å. At a charge of +1, with one unpaired electron and 92% of the atoms' spin on two O, its 6 nearest O (at first 2.28 to 2.47 Å away) move by up to 0.1 Å outwards and 0.5 Å inwards, and two O have formed a bond of 1.34 Å. At a charge of +4, one O atom nearby moves 3.0 Å, into the empty site, and then has 2 O at 1.47 Å, and 5 atoms have between them formed 3 O–O bonds of 1.47 to 1.51 Å. At a charge of −1 the defect has the localised hole. 78% of its orbital is on one O. The O's 2 bonds to Sc, of 1.97 Å, lengthen by 0.16 Å, and its bond to Ca, of 2.22 Å, lengthens by 0.09 Å.", "At a charge of +2 it or the atoms near it can rearrange, but the best such structure that was found misses being stable by 0.12 eV where it comes nearest: one O atom nearby moves 3.0 Å, into the empty site, and then has 2 O at 1.48 Å.", "At a charge of −1 the defect can capture an electron from the conduction-band bottom, which frees 3.11 eV. The atoms then move, by 1.9 amu^½ Å in mass-weighted distance, and give 1.18 eV to phonons, so the emission peaks at 1.93 eV. Of that relaxation, 0.34 eV is the correction for the cell's size, mostly for the ions' polarisation beyond it. The motion and its forces are only those within the cell. By the forces that set off that motion, the phonons' mean energy is 56 meV, and so the Huang–Rhys factor is 21. That makes the band 0.60 eV wide at half its height in the cold, and 0.68 eV at 300 K. The two states' parabolas cross 0.79 eV up, which is the classical barrier to capture without light. Any error in HSE06's gap passes into these energies. Stiff modes rule the phonons' mean energy, so the Huang–Rhys factor is a lower bound. In our tests in GaN, this method's emission peaks were 0.15 to 0.9 eV too low.", "These further numbers aren't settled. A state at a charge of +3 isn't counted, since this method can't put a further, loosely held hole on the same footing as the trapped first one. If it is counted, then by r²SCAN's own states, at +4, +3, +2, +1, 0, −1 and −2, without the trapped one, (+4/+3) lies 0.27 eV inside the valence band, and (+3/+1) lies 0.25 eV above the valence-band top.", "The closed shell at a charge of +2 came out unstable beside a stable open one, from whose structure it wasn't started. So a lower form or spin of it may have been missed, and its energy and levels aren't settled. There is only a bound on the energy at a charge of +3, so the levels on either side aren't settled. By this method a hole also traps itself in the perfect crystal, by 0.48 eV, so no more than the rest of its depth binds it to the defect.", "These numbers aren't settled, and are only for information. The charges that came out stable are +4, +1, 0, −1 and −2. With the Fermi level at the valence-band top, the formation energy came out at 6.79 eV or less at a charge of +3 and 2.83 eV at +2. A bound isn't a run's energy, but that of the next charge with a weakly bound carrier added. Counted from the valence-band top, the runs put the level (+4/+1) at 0.08 eV and the level (0/−1) at 0.88 eV.", "O₂ is taken as no richer than at 1000 K and 1 bar, and all else is at 0 K. With the Fermi level less than 1.53 eV below the conduction-band bottom its energy is below zero, so it would form until it had pushed the Fermi level back.", "The charges 0 and −1 are stable by 0.25 eV at most, which is within this method's error, so they may not all be stable. Only the nearest neighbours are listed, so longer bonds may be left out. HSE06 often makes so wide a gap too narrow, by a few tenths of an eV or, in the widest, by over 2 eV, so levels may lie further from one edge or both than is given, and one just inside the true gap may be missed. The edges' error also passes into the formation energies of charged states, and of those with a shallow or localised carrier.", "The remaining notes are on the crystal's structure and ground state.", "The crystal lies 16 meV per atom above another structure of this formula, a measured one (COD 1528585) in space group Pnma."]}, "run_times": {"this_property": ["Our DFT code, r²SCAN single point (14 atoms, 80 k-points): 13 s on 4 vCPUs (AMD EPYC).", "Our DFT code, HSE06 single point (14 atoms, 48 k-points): 42 s on 16 vCPUs (AMD EPYC).", "Our DFT code, r²SCAN single point with band energies (14 atoms, 108 k-points, bands at 4 k-points): 12 s on 4 vCPUs (AMD EPYC).", "Our DFT code, r²SCAN DFPT Γ-point phonons, permittivity and Born charges with their ground state (14 atoms, 80 k-points, further k-points of its own for the field's response): 26 s on 16 vCPUs (AMD EPYC).", "pydefect, finite-size charge corrections, 46 runs: 2 to 6 s each on 4 vCPUs, summing to 1.9 min.", "Its runs, timed or not, include those on the perfect crystal, and any on an element, but not those behind its hull of competing phases."]}}